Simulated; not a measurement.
{"formula": "TaRhCu2", "space_group": "I-4m2", "property": "electric field gradients and quadrupole couplings", "method": {"name": "r²SCAN", "program": "dft", "known_error": "In our tests on 74 crystals, 83 quadrupole couplings of various elements lay typically 10% from the measured ones, and within 25% four times in five, though small ones can be far off."}, "notes": ["The gradients are for atoms at rest. Vzz is the tensor's principal value of largest size. A coupling is the size of eQVzz/h, for the isotope's tabulated quadrupole moment Q (Stone, IAEA, INDC(NDS)-0833, 2021). A site's number counts its element's sites in the structure's order.", "Spin–orbit coupling is left out, which can move the gradients at and beside Ta. In our tests it moved some heavy elements' by next to nothing, and Bi's in Bi₂Se₃ by over half."], "caution": "Some of these results are doubtful; see the notes after them.", "structure": {"cell": {"a": 3.763, "c": 7.657}, "sites": [["Ta", "2a", 0, 0, 0], ["Rh", "2c", 0, 0.5, 0.25], ["Cu", "2b", 0, 0, 0.5], ["Cu", "2d", 0, 0.5, 0.75]], "relaxed_in": "r²SCAN", "starting_structure": "a calculated one from the Alexandria database"}, "values": {"sites": {"Ta": {"Vzz_1e21_V_per_m2": 1.65, "asymmetry": 0.0, "isotope": "181Ta", "quadrupole_coupling_size_MHz": 126, "highest_NQR_line_MHz": 27.0}, "Rh": {"Vzz_1e21_V_per_m2": -4.55, "asymmetry": 0.0}, "Cu1": {"Vzz_1e21_V_per_m2": -0.17, "asymmetry": 0.0, "Vzz_axis": "along c", "isotope": "63Cu", "quadrupole_coupling_size_MHz": 0.925, "highest_NQR_line_MHz": 0.462}, "Cu2": {"Vzz_1e21_V_per_m2": -0.92, "asymmetry": 0.0, "Vzz_axis": "along c", "isotope": "63Cu", "quadrupole_coupling_size_MHz": 4.88, "highest_NQR_line_MHz": 2.44}}}, "ground_state": {"method": "r²SCAN", "program": "dft", "energy_above_hull_meV_per_atom": 64, "magnetic_order": "none"}, "notes_on_the_results": {"notes": ["By Löwdin's projections, Cu1's d orbitals hold 9.67 electrons, and dxy + dx²−y² − (dxz + dyz)/2 − dz² is −0.03, with z along the axis of Vzz; Cu2's d orbitals hold 9.64 electrons, and dxy + dx²−y² − (dxz + dyz)/2 − dz² is −0.01, with z along the axis of Vzz. These counts move charge from anions to cations, so they compare only between sites with like neighbours, and to about 0.03 electron. A positive imbalance makes Vzz more positive, but uneven p orbitals, which aren't counted, often outweigh it.", "At Ta and Rh, a coarser mesh of k-points may change the gradient by up to a quarter, or by 0.04 × 10²¹ V/m² where it is small."]}, "run_times": {"this_property": ["r²SCAN single point with electric field gradients (4 atoms, 18,000 k-points): 27 s on 16 vCPUs (AMD EPYC).", "r²SCAN single point with electric field gradients (4 atoms, 7,776 k-points): 50 s on 4 vCPUs (AMD EPYC).", "r²SCAN single point (4 atoms, 3,888 k-points): 39 s on 4 vCPUs (AMD EPYC).", "Together these used 13 vCPU-minutes."]}}